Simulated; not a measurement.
{"formula": "Ag2Al2Se3S", "space_group": "C2", "property": "surface energy and band edges", "of": {"face": "(1 1 0)", "terminations": ["S, with Al at 0.36 Å beneath it as cut", "Ag, with Se at 0.66 Å beneath it as cut"]}, "method": {"name": "r²SCAN on a slab, with HSE06 for the band edges that are marked so", "program": "dft", "known_error": "In our tests on ten faces, ionisation energies were on average 0.4 eV off in HSE06 and 0.8 in r²SCAN, and up to 1.1 and 1.7 too low (MgO), and seven faces' affinities 0.3 and 0.4 eV off on average, and up to 0.9 and 1.2; the surface energy is untested."}, "notes": ["The band edges are the crystal's own, and leave out the face's states in the gap, which either side may hold.", "The cut breaks 5.5 Ag–S (2.55 Å), 2.8 Ag–Se (2.69 Å) and 2.8 Al–Se (2.39 Å) bonds per nm², for the two new faces together.", "The slab's two sides differ, so its energy and stress are their means, and any pair of numbers is in the order of the terminations.", "The slab is bare and stoichiometric. A learned potential (PET-OMat) chose its cut and starting positions, from which r²SCAN relaxed it, with its middle held. A reconstruction may have been missed.", "The remaining notes are on the crystal's structure and ground state.", "r²SCAN puts Cu's and Ag's filled d levels too high, so such a compound's gap is typically 0.6 to 1.1 eV too narrow, and can close."], "caution": "Some of these results are doubtful; see the notes after them.", "values": {"mean_surface_energy_J_per_m2": 0.44, "ionisation_energy_eV": [6.15, 5.85], "electron_affinity_eV": [4.19, 3.88], "ionisation_energy_hse06_eV": [6.58, 6.22], "electron_affinity_hse06_eV": [4.08, 3.71], "filled_surface_states_above_valence_top_eV": 0.18, "mean_tensile_surface_stress_averaged_over_directions_N_per_m": -0.1, "outer_atoms_move_out_from_slab_middle_A": [{"S": -0.09}, {"Ag": -0.84}]}, "structure": {"cell": {"a": 12.223, "b": 5.982, "c": 5.883, "beta": 118.28}, "sites": [["Ag", "4c", 0.1158, 0, 0.8415], ["Al", "4c", 0.1233, 0.489, 0.3775], ["Se", "2a", 0, 0.7069, 0], ["Se", "4c", 0.2539, 0.7348, 0.7204], ["S", "2b", 0, 0.296, 0.5]], "relaxed_in": "r²SCAN", "starting_structure": "a calculated one from the Open Quantum Materials Database", "slab": {"atoms": 32, "thickness_A": 20.9, "surface_cell": {"a": 5.88, "b": 6.8, "gamma": 115.2}}}, "ground_state": {"method": "r²SCAN", "program": "dft", "energy_above_hull_meV_per_atom": 3, "magnetic_order": "none"}, "notes_on_the_results": {"notes": ["Relaxing moves Ag atoms by up to 1.1 Å, so the values are of a face that has rearranged, and may no longer end as it was cut.", "Another cut of this face gives 0.42 J/m², as the mean of its two sides."]}, "run_times": {"this_property": ["The learned potential PET-OMat, first guess at the structure, which DFT may not use (8 atoms): 9 s on 4 vCPUs (AMD EPYC).", "The learned potential PET-OMat, screening and relaxations of candidate slabs, 3 runs (at most 128 atoms): from 63 s (1 face) to 8.3 min (15 faces) on 16 vCPUs (AMD EPYC), summing to 11 min.", "r²SCAN single point, 12 runs (12 k-points, cell with vacuum): from 16 s (24 atoms) to 35 s (32 atoms) on 16 vCPUs (AMD EPYC), summing to 4.7 min.", "r²SCAN single point, 7 runs: from 14 s (8 atoms, 60 k-points) to 27 s (24 atoms, 6 k-points, cell with vacuum) on 4 vCPUs (AMD EPYC), summing to 2.5 min.", "r²SCAN relaxation in a fixed cell, 8 runs (9 k-points, cell with vacuum): from 23 s (24 atoms, 5 steps) to 42 s (32 atoms, 5 steps) on 16 vCPUs (AMD EPYC), summing to 4.3 min.", "r²SCAN single point with band energies, 4 runs (32 atoms, 12 k-points, bands at 29 k-points, cell with vacuum): 63 to 77 s each on 16 vCPUs (AMD EPYC), summing to 4.8 min.", "r²SCAN single point with band energies, 2 runs (8 atoms, bands at 1 k-point): 11 s (42 k-points) and 12 s (60 k-points) on 4 vCPUs (AMD EPYC).", "HSE06 single point with band energies (8 atoms, 60 k-points, bands at 3 k-points): 26 s on 16 vCPUs (AMD EPYC).", "HSE06 single point, 4 runs (24 atoms, 6 k-points, cell with vacuum): 5.8 to 6.8 min each on 16 vCPUs (AMD EPYC), summing to 25 min.", "Together these used 13 vCPU-hours.", "These runs were for 4 cuts of its faces together."]}}